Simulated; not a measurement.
{"subject": "A step of wet etching: the Ti–N bond of TiF₃–NHTi(OH)₃, attacked in water by OH⁻, with 3 further water molecules", "context": "The cluster is a free molecule that stands for one site of the oxidised surface of a nitride of Ti, with no lattice to hold it. A metal starts with at most four neighbours here, fewer than it has in many solids, and so may react far more easily than its film. Its levels include its uptake of water, which is taken to be fast, so they aren't like for like with a nonmetal's. It can take up only the case's own few waters, which it shares with any second metal, so it may still have too few. The etchant is met in TMAH, KOH and ammonia baths. Clusters and etchants are crossed systematically, so this needn't be a workable etch, and one step's rate isn't a film's etch rate.", "cluster_smiles": "[OH][Ti]([OH])([OH])[NH:2][Ti:1]([F])([F])[F]", "etchant_smiles": "[OH-:3]", "numbered_atoms": "1 is the centre, 2 leaves it, and 3 or an atom like it attacks. Protons on N, O, S and halogens are free to move, so the names are of the starting forms.", "total_charge": -1, "method": {"search": "A learned potential (OrbMol-v2), with a correction for the solvent that we fitted to DFT, searched at random for the complexes, intermediates and saddles, with protons passing directly or by way of the other molecules. It kept only paths on which the named etchant breaks the named bond, though a water may bind the centre too, and which leave the cluster's other bonds whole. So an attack by another of the molecules, on another bond or on a capping group may be faster. It also left out structures with a further bridge to a metal, which can be much lower. Most of that search ran on a quicker network that we taught to copy the potential, which then refined the lowest. A second search tried more of the waters on each metal, and other ways of sharing them and their protons, at the minima and saddles of the likelier paths, and a third did so again at those that then seemed to decide the barrier. DFT converged those that seemed clearly lower, and ωB97M-V chose among them. B3LYP-D4 binds each of a metal's ligands about 10 kJ/mol more weakly than ωB97M-V. That, and its liking for H₃O⁺, were then allowed for in choosing those forms, the paths and the side wells. All structures are closed shells, so no path by way of radicals, or of the solid's own electrons and holes, was searched.", "structures_and_vibrations": "B3LYP-D4 in PySCF, in a C-PCM continuum of water with SMD's radii (but at least 2 Å for metals), then converged the lowest candidates, followed each saddle downhill to both its ends by relaxations in short steps, and gave the vibrations, by differences of its forces. Its basis is def2-SVP on H to F, and def2-TZVP on heavier atoms without the main groups' f functions, with diffuse functions on N, chalcogens and halogens. Every structure, vibration and energy here is from DFT or beyond. ", "energies": "Final energies are single points by PySCF, in the def2-TZVPD basis with density fitting, in SMD's continuum of water at 25 °C, with SMD18's radii for Br and I and at least 2 Å for each metal. Elements past Kr have def2's scalar-relativistic core potentials, and there is no other relativity, no spin–orbit coupling and no counterpoise correction. The second continuum is C-PCM, with 1.2 times the van der Waals radii (1.32 Å for H, and at least 2.4 Å for metals) and no surface tensions. The values in a vacuum are on the same structures. There most ions with two or more negative charges don't bind their last electrons, which only the basis holds in. CCSD(T) is a composite estimate of its basis limit in a vacuum, with ωB97M-V's solvation energy added: Hartree–Fock in quadruple zeta, MP2's correlation extrapolated from triple and quadruple zeta (both by PySCF), and Psi4's DLPNO-CCSD(T) less its local MP2 in triple zeta, with its normal cut-offs, but for a tight one on pairs and looser ones on triples. The bases are jun-cc-pV(n+d)Z for H, B to F and Al to Cl, cc-pwCVnZ for the d block, and aug-cc-pwCVnZ less its highest diffuse shell for the heavier p block, with core potentials from Cu on. The d block's outer cores and the heavier p block's d shells are correlated, and other cores are frozen. On 14 small reactions of ours, the local approximation was 0.014 eV (0.6% of their mean size) from canonical CCSD(T) on average, and at most 0.04 eV (3%), and bound every complex a little too weakly.", "charges_and_bond_orders": "Charges, Wiberg's bond orders (both in intrinsic atomic orbitals) and frontier levels are ωB97M-V's in SMD. Atoms are numbered by their lines in that point's own structure, and angles are in degrees.", "free_energies": "A free energy adds to each method's energy the zero-point and thermal terms of a rigid rotor and harmonic oscillator, with Grimme's free-rotor entropy for soft modes, at 1 mol/L. Each state is the lowest arrangement that was found for it, with no symmetry number or entropy of conformers, so values are for one bond. Changes of conformer and of hydrogen bonds, the moves of protons away from an intermediate's centre or within the reactants' and products' complexes, and a metal's uptake of water are all taken to be fast.", "barriers_and_rates": "The barrier is the largest rise in free energy along the path, from the separate reactants, their complex, or any intermediate that is reached before that rise's top. B3LYP-D4, with estimated thermal terms, judges which minima off the path are so reached. But where such a minimum seemed deep enough to raise the barrier, and its way in lay within about 30 kJ/mol of that top, ωB97M-V at 25 °C settles it for all methods. Every method's barrier is along the path that is lowest by ωB97M-V, which needn't be its own lowest. Rates are Eyring's, with no tunnelling or recrossing. The continuum is that of pure water at 25 °C at every temperature, which is a rough stand-in for a hot or concentrated bath, and its own entropy is counted in the energy. Bringing molecules together costs a gas's entropy here, so a barrier from the separate reactants probably grows too fast with temperature, by roughly 15 kJ/mol in 100 K, and these rates give no reliable activation energy."}, "known_errors": "These calculations missed their check against measurements, in every method. On 31 measured rates of molecules in water, ωB97M-V's barriers are 13 kJ/mol (17%) off on average, which is over a hundredfold in rate. It orders 49 of 53 clearly different pairs of molecules' rates rightly, but its differences are about as far off as the measured ones are large. Against 19 etch rates of Si, Ge and their compounds, each taken as one site's barrier, it's 27 kJ/mol (30%) off, and orders only 16 of 21 clear pairs rightly, so it doesn't predict selectivities. Its 22 activation energies are 30 kJ/mol (51%) too low on average. No molecule tested an oxidation, fluoride's attack on Si, or any bond of Si or Ge but Si–O, and nothing tested HfO₂, ZrO₂, a low-k film or any III–V compound but AlN. For metals, ωB97M-V's barriers are 15 kJ/mol (29%) too low on average for eight exchanges on dissolved Al and Ga. Against nine etch rates of metals' oxides they are 44 (54%) too low, and order only 8 of 14 clear pairs rightly. Water's own path also runs in such a bath, so a barrier above water's doesn't mean that this etchant slows the step. In our own tests, three new searches in place of the one, with an earlier and less thorough way of following them up, moved 102 barriers by 4 kJ/mol (6%) on average, 13 of them by over 10, and by at most 26. Converging and vibrating the structures again in a triple-zeta basis on every atom moved 21 smaller cases' barriers by 1.2 kJ/mol (1.4%) on average, and by at most 4. The forces leave out the grid's response. Adding it, on a finer grid, moved 34 structures' free energies by 0.3 kJ/mol on average (0.4% of a typical barrier), and by at most 3.", "separate_reactants": {"about": "The zero of every level is the cluster alone at 1 mol/L, and the etchant together with its waters at 1 mol/L, each in the continuum. Its metal has taken up no more water there, so the other levels include any that it then binds.", "cluster": {"centre": "Ti6", "centre's_charge": 1.63, "centre's_neighbours": [{"atoms": "Ti6–N5", "group": "NH(Ti), which leaves", "length_ang": 1.831, "bond_order": 1.19, "charge": -0.93, "hydrogen_bonds_accepted": 0}, {"atoms": "Ti6–F7", "group": "F", "length_ang": 1.799, "bond_order": 0.78, "charge": -0.51, "hydrogen_bonds_accepted": 0, "angle_from_the_leaving_atom": 109}, {"atoms": "Ti6–F8", "group": "F", "length_ang": 1.783, "bond_order": 0.84, "charge": -0.48, "hydrogen_bonds_accepted": 0, "angle_from_the_leaving_atom": 107}, {"atoms": "Ti6–F9", "group": "F", "length_ang": 1.797, "bond_order": 0.79, "charge": -0.51, "hydrogen_bonds_accepted": 0, "angle_from_the_leaving_atom": 110}], "highest_filled_eV": -10.385, "lowest_empty_eV": 0.105}, "etchant_with_its_waters": {"molecules": "OH⁻ + 3 H₂O", "highest_filled_eV": -9.85}}, "mechanism": "hydrolysis, in which the metal's uptake of water isn't counted as a step of its own", "lowest_path_found": [{"point": "the reactants' complex", "molecules": "Ti₂H₉NO₆F₃⁻ + H₂O", "free_energy_at_25_C_kJ_per_mol": {"ωB97M-V": -147.5, "PBE0-D3(BJ)": -119.9, "r²SCAN-D4": -139.0, "LC-ωPBE-D3(BJ)": -138.5, "ωB97M-V in C-PCM": -157.3}, "energy_without_thermal_terms_by_ωB97M-V_kJ_per_mol": -246.8, "centre": "Ti6", "centre's_charge": 1.44, "centre's_neighbours": [{"atoms": "Ti6–N5", "group": "NH₂(Ti), which leaves", "length_ang": 2.155, "bond_order": 0.43, "charge": -0.95, "hydrogen_bonds_accepted": 0}, {"atoms": "Ti6–F7", "group": "F", "length_ang": 1.926, "bond_order": 0.51, "charge": -0.6, "hydrogen_bonds_accepted": 1, "angle_from_the_leaving_atom": 86}, {"atoms": "Ti6–F8", "group": "F", "length_ang": 1.896, "bond_order": 0.58, "charge": -0.63, "hydrogen_bonds_accepted": 0, "angle_from_the_leaving_atom": 149}, {"atoms": "Ti6–F9", "group": "F", "length_ang": 1.947, "bond_order": 0.48, "charge": -0.61, "hydrogen_bonds_accepted": 1, "angle_from_the_leaving_atom": 84}, {"atoms": "Ti6–O10", "group": "O", "length_ang": 1.664, "bond_order": 1.8, "charge": -0.78, "hydrogen_bonds_accepted": 0, "angle_from_the_leaving_atom": 104}]}, {"point": "held point 1", "what": "No lower saddle was found for this part, in which Ti6–N5 breaks. In its place this is the structure relaxed with N5–Ti6 held apart, from which DFT falls to the bonded side when it's let go.", "force_left_on_that_bond_eV_per_ang": 0.09, "free_energy_at_25_C_kJ_per_mol": {"ωB97M-V": -120.8, "PBE0-D3(BJ)": -102.1, "r²SCAN-D4": -115.7, "LC-ωPBE-D3(BJ)": -112.6, "ωB97M-V in C-PCM": -131.7}, "energy_without_thermal_terms_by_ωB97M-V_kJ_per_mol": -213.1, "centre": "Ti6", "centre's_charge": 1.48, "centre's_neighbours": [{"atoms": "Ti6–N5", "group": "NH₂(Ti), which leaves", "length_ang": 3.887, "bond_order": 0, "charge": -0.92, "hydrogen_bonds_accepted": 0}, {"atoms": "Ti6–F7", "group": "F", "length_ang": 1.874, "bond_order": 0.63, "charge": -0.61, "hydrogen_bonds_accepted": 0, "angle_from_the_leaving_atom": 69}, {"atoms": "Ti6–F8", "group": "F", "length_ang": 1.912, "bond_order": 0.53, "charge": -0.6, "hydrogen_bonds_accepted": 1, "angle_from_the_leaving_atom": 67}, {"atoms": "Ti6–F9", "group": "F", "length_ang": 1.902, "bond_order": 0.55, "charge": -0.6, "hydrogen_bonds_accepted": 1, "angle_from_the_leaving_atom": 76}, {"atoms": "Ti6–O10", "group": "OH₂", "length_ang": 2.143, "bond_order": 0.32, "charge": -0.74, "hydrogen_bonds_accepted": 0, "angle_from_the_leaving_atom": 89}, {"atoms": "Ti6–O12", "group": "O", "length_ang": 1.653, "bond_order": 1.84, "charge": -0.75, "hydrogen_bonds_accepted": 0, "angle_from_the_leaving_atom": 172}], "other_imaginary_modes_counted_as_real_per_cm": ["12i"]}, {"point": "the products' complex", "molecules": "TiH₄O₃F₃⁻ + TiH₇NO₄", "free_energy_at_25_C_kJ_per_mol": {"ωB97M-V": -193.1, "PBE0-D3(BJ)": -170.6, "r²SCAN-D4": -191.0, "LC-ωPBE-D3(BJ)": -187.8, "ωB97M-V in C-PCM": -206.5}, "energy_without_thermal_terms_by_ωB97M-V_kJ_per_mol": -288.8, "centre": "Ti6", "centre's_charge": 1.49, "centre's_neighbours": [{"atoms": "Ti6–N5", "group": "NH₃(Ti), which leaves", "length_ang": 6.053, "bond_order": 0, "charge": -0.78, "hydrogen_bonds_accepted": 0}, {"atoms": "Ti6–F7", "group": "F", "length_ang": 1.909, "bond_order": 0.54, "charge": -0.6, "hydrogen_bonds_accepted": 1}, {"atoms": "Ti6–F8", "group": "F", "length_ang": 1.87, "bond_order": 0.64, "charge": -0.6, "hydrogen_bonds_accepted": 0}, {"atoms": "Ti6–F9", "group": "F", "length_ang": 1.885, "bond_order": 0.6, "charge": -0.62, "hydrogen_bonds_accepted": 0}, {"atoms": "Ti6–O10", "group": "O", "length_ang": 1.681, "bond_order": 1.67, "charge": -0.74, "hydrogen_bonds_accepted": 1}, {"atoms": "Ti6–O12", "group": "OH₂", "length_ang": 2.175, "bond_order": 0.29, "charge": -0.75, "hydrogen_bonds_accepted": 0}, {"atoms": "Ti6–O13", "group": "OH₂", "length_ang": 2.495, "bond_order": 0.13, "charge": -0.76, "hydrogen_bonds_accepted": 0}]}], "barrier": {"at_25_C_kJ_per_mol": {"ωB97M-V": 26.7, "PBE0-D3(BJ)": 17.8, "r²SCAN-D4": 23.4, "LC-ωPBE-D3(BJ)": 25.9, "ωB97M-V in C-PCM": 25.5}, "range_over_the_methods_kJ_per_mol": 8.9, "that_range_as_percent_of_ωB97M-V's_barrier": 33, "by_ωB97M-V_it_runs": "from the reactants' complex to held point 1", "its_parts_by_ωB97M-V_kJ_per_mol": {"energy_in_a_vacuum": -46.0, "the_continuum": 79.7, "zero_point_energy": -5.0, "thermal_enthalpy": -0.4, "minus_T_times_entropy": -1.6}, "the_same_rise_by_the_structures'_B3LYP-D4_kJ_per_mol": 7.5}, "rates": [{"celsius": 25, "barrier_by_ωB97M-V_kJ_per_mol": 26.7, "log10_of_the_rate_per_second_with_1_mol_per_L_of_etchant": {"ωB97M-V": 8.1, "PBE0-D3(BJ)": 9.7, "r²SCAN-D4": 8.7, "LC-ωPBE-D3(BJ)": 8.3, "ωB97M-V in C-PCM": 8.3}}, {"celsius": 80, "barrier_by_ωB97M-V_kJ_per_mol": 26.7, "log10_of_the_rate_per_second_with_1_mol_per_L_of_etchant": {"ωB97M-V": 8.9, "PBE0-D3(BJ)": 10.2, "r²SCAN-D4": 9.4, "LC-ωPBE-D3(BJ)": 9.0, "ωB97M-V in C-PCM": 9.1}}], "net_reaction": {"about": "That bond's reaction with the neutral reagent, between separate molecules in the continuum with no explicit water, each at 1 mol/L but for water, which is pure. The form of [NH2][Ti]([OH])([OH])[OH] that is used has NH₃(Ti) and O(Ti) in place of the named form's NH₂(Ti) and OH(Ti), since none was found that is clearly lower by ωB97M-V. Against eight measured equilibria, ωB97M-V's net reactions are 28 kJ/mol (109%) too favourable for the four in which HF replaces a borate's OH, and 6 (47%) off on average for the rest.", "smiles": "O + [OH][Ti]([OH])([OH])[NH][Ti]([F])([F])[F] >> [NH2][Ti]([OH])([OH])[OH] + [OH][Ti]([F])([F])[F]", "free_energy_at_25_C_kJ_per_mol": {"ωB97M-V": -84.0, "PBE0-D3(BJ)": -79.9, "r²SCAN-D4": -84.1, "LC-ωPBE-D3(BJ)": -92.1, "CCSD(T)": -102.0, "ωB97M-V in C-PCM": -77.6}, "energy_without_thermal_terms_by_ωB97M-V_kJ_per_mol": -76.5}, "starts_in_the_search": 12331, "doubts": ["Some of these results are doubtful; see the notes after them."], "series": ["MF₃–NHM(OH)₃, in which what changes is the element M", "TiF₃–NHTi(OH)₃ with each etchant"], "structures_ang": {"the separate cluster": ["O 1.123 1.257 -0.758", "Ti 0.406 -0.355 -1.121", "O -0.758 -0.428 -2.504", "O 1.654 -1.646 -1.383", "N -0.569 -0.708 0.527", "Ti -0.622 0.448 1.946", "F 1.032 0.622 2.633", "F -1.730 -0.245 3.158", "F -1.200 2.061 1.407", "H 0.754 2.136 -0.943", "H -1.556 0.119 -2.603", "H 2.529 -1.652 -0.960", "H -1.063 -1.608 0.599"], "the reactants' complex": ["O 2.378 1.439 1.221", "Ti 1.007 0.457 0.436", "O 0.606 1.392 -1.133", "O 1.926 -0.934 -0.242", "N -0.859 -0.535 0.295", "Ti -1.953 0.262 -1.381", "F -0.898 -0.944 -2.450", "F -2.036 1.474 -2.837", "F -2.321 1.741 -0.169", "O -3.411 -0.539 -1.338", "O 0.823 -2.825 -1.801", "O -0.320 1.970 1.432", "O 0.875 -0.414 2.497", "H 2.269 2.042 1.971", "H 0.463 -1.289 2.584", "H 0.490 2.354 -1.091", "H -1.429 -0.449 1.140", "H 1.732 -0.477 2.950", "H 0.145 -2.183 -2.128", "H 1.345 -3.067 -2.581", "H -0.545 1.752 2.350", "H 1.600 -1.678 -0.817", "H -1.176 1.993 0.929", "H -0.711 -1.539 0.163"], "held point 1": ["O 1.450 0.363 -1.035", "Ti 0.773 -1.428 -0.825", "O -0.230 -1.396 -2.346", "O 1.832 -1.113 1.126", "N -0.692 -1.819 0.327", "Ti -0.769 1.779 1.798", "F -2.143 0.722 2.510", "F 0.538 0.654 2.624", "F -1.711 1.933 0.154", "O 0.936 2.280 0.599", "O -1.871 0.808 -2.314", "O -0.881 3.211 2.616", "O 1.943 -2.815 -1.158", "H 1.287 0.738 -1.914", "H 1.176 1.532 -0.051", "H -0.878 -0.649 -2.424", "H -1.650 -1.956 0.005", "H 2.022 -3.607 -0.604", "H 1.948 -1.918 1.653", "H -1.816 1.195 -1.411", "H 0.819 3.078 0.060", "H -0.657 -1.784 1.345", "H 1.393 -0.458 1.725", "H -2.816 0.649 -2.460"], "the products' complex": ["O 1.532 -0.684 -0.425", "Ti 0.777 -1.771 0.621", "O -1.085 -1.651 0.661", "O 1.879 -2.923 1.637", "N 0.596 -3.381 -0.874", "Ti -1.118 2.306 0.291", "F -1.989 0.720 -0.319", "F -2.705 3.078 0.910", "F -0.265 3.964 0.016", "O -0.414 1.761 1.716", "O 0.758 -0.457 2.343", "O 0.455 1.604 -1.038", "O -2.023 3.009 -1.925", "H 2.827 -2.993 1.448", "H -1.480 -0.833 0.286", "H 0.310 0.430 2.140", "H 0.119 -4.201 -0.487", "H -1.900 2.329 -2.606", "H 1.634 -0.246 2.699", "H 0.879 0.714 -0.807", "H 1.506 -3.703 -1.213", "H 1.183 2.238 -1.123", "H -1.534 3.778 -2.257", "H 0.058 -3.087 -1.694"]}, "notes_on_the_results": {"doubts": ["The highest point of the climb is held point 1, and no saddle, so the barrier is only a rough one."]}, "run_times": ["search by a learned potential (OrbMol-v2) plus a model of solvation (24 atoms): 463 s on 32 vCPUs (Intel Xeon).", "convergence of saddles, with the descents to their ends, by B3LYP-D4 in C-PCM water, in PySCF, 2 runs (24 atoms): 1,047 to 1,203 s each on 8 vCPUs (AMD EPYC).", "relaxation of the lowest candidates by B3LYP-D4 in C-PCM water, in PySCF, 5 runs (13 to 24 atoms): 90 to 630 s each on 8 vCPUs (AMD EPYC, Intel Xeon).", "search by a learned potential (OrbMol-v2) plus a model of solvation, 8 runs (10 to 24 atoms): 38 to 1,049 s each on 16 vCPUs (AMD EPYC, Intel Xeon).", "vibrations by B3LYP-D4 in C-PCM water, in PySCF, 4 runs (13 to 24 atoms): 212 to 1,286 s each on 16 vCPUs (AMD EPYC).", "def2-TZVPD single points in PySCF, in four functionals in SMD water, and in ωB97M-V also in C-PCM and a vacuum, 6 runs (24 atoms): 815 to 1,124 s each on 8 vCPUs (AMD EPYC, Intel Xeon).", "relaxation of the lowest candidates by B3LYP-D4 in C-PCM water, in PySCF, 4 runs (3 to 11 atoms): 17 to 108 s each on 4 vCPUs (AMD EPYC).", "vibrations by B3LYP-D4 in C-PCM water, in PySCF, 4 runs (3 to 11 atoms): 7 to 167 s each on 4 vCPUs (AMD EPYC, Intel Xeon).", "search by a learned potential (OrbMol-v2) plus a model of solvation, 3 runs (3 to 10 atoms): 10 to 238 s each on 4 vCPUs (AMD EPYC).", "def2-TZVPD single points in PySCF, in four functionals in SMD water, and in ωB97M-V also in C-PCM and a vacuum, 5 runs (3 to 13 atoms): 18 to 546 s each on 4 vCPUs (AMD EPYC)."]}